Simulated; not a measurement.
{"formula": "Ca4GaP", "space_group": "P4/mmm", "property": "electric field gradients and quadrupole couplings", "method": {"name": "r²SCAN", "program": "dft", "known_error": "In our tests on 74 crystals, 83 quadrupole couplings of various elements lay typically 10% from the measured ones, and within 25% four times in five, though small ones can be far off."}, "notes": ["The gradients are for atoms at rest. Vzz is the tensor's principal value of largest size. A coupling is the size of eQVzz/h, for the isotope's tabulated quadrupole moment Q (Stone, IAEA, INDC(NDS)-0833, 2021)."], "caution": "Some of these results are doubtful; see the notes after them.", "values": {"sites": {"Ca": {"Vzz_1e21_V_per_m2": -1.5, "asymmetry": 0.41, "isotope": "43Ca", "quadrupole_coupling_size_MHz": 1.48, "highest_NQR_line_MHz": 0.312}, "Ga": {"Vzz_1e21_V_per_m2": 3.79, "asymmetry": 0.0, "Vzz_axis": "along c", "isotope": "69Ga", "quadrupole_coupling_size_MHz": 15.7, "highest_NQR_line_MHz": 7.84}, "P": {"Vzz_1e21_V_per_m2": -0.87, "asymmetry": 0.0}}}, "structure": {"cell": {"a": 5.042, "c": 7.028}, "sites": [["Ca", "4i", 0, 0.5, 0.2485], ["Ga", "1a", 0, 0, 0], ["P", "1d", 0.5, 0.5, 0.5]], "relaxed_in": "r²SCAN", "starting_structure": "a calculated one from the Alexandria database"}, "ground_state": {"method": "r²SCAN", "program": "dft", "energy_above_hull_meV_per_atom": 40, "magnetic_order": "none"}, "notes_on_the_results": {"notes": ["By Löwdin's projections, Ga's p orbital along the axis of Vzz holds 1.06 electrons, and the two across it 1.12 each on average. These counts move charge from anions to cations, so they compare only between sites with like neighbours, and to about 0.03 electron. In our tests an imbalance of under 0.2 electron followed the gradient poorly.", "At Ca and P, a coarser mesh of k-points may change the gradient by up to a quarter, or by 0.04 × 10²¹ V/m² where it is small."]}, "run_times": {"this_property": ["r²SCAN single point with electric field gradients (6 atoms, 2,048 k-points): 10 s on 16 vCPUs (Intel Xeon).", "r²SCAN single point with electric field gradients (6 atoms, 1,134 k-points): 18 s on 4 vCPUs (Intel Xeon).", "r²SCAN single point (6 atoms, 490 k-points): 18 s on 4 vCPUs (Intel Xeon).", "Together these used 5.1 vCPU-minutes."]}}